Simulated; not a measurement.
{"formula": "MgAg2ZnGa", "space_group": "P3m1", "property": "electric field gradients and quadrupole couplings", "method": {"name": "r²SCAN", "program": "dft", "known_error": "In our tests on 74 crystals, 83 quadrupole couplings of various elements lay typically 10% from the measured ones, and within 25% four times in five, though small ones can be far off."}, "notes": ["The gradients are for atoms at rest. Vzz is the tensor's principal value of largest size. A coupling is the size of eQVzz/h, for the isotope's tabulated quadrupole moment Q (Stone, IAEA, INDC(NDS)-0833, 2021). A site's number counts its element's sites in the structure's order."], "caution": "Some of these results are doubtful; see the notes after them.", "structure": {"cell": {"a": 4.5, "c": 5.22}, "sites": [["Mg", "1a", 0, 0, 0], ["Ag", "1b", "1/3", "2/3", 0.1428], ["Ag", "1c", "2/3", "1/3", 0.8442], ["Zn", "1b", "1/3", "2/3", 0.6334], ["Ga", "1c", "2/3", "1/3", 0.3564]], "relaxed_in": "r²SCAN", "starting_structure": "a calculated one from the Alexandria database"}, "values": {"sites": {"Mg": {"Vzz_1e21_V_per_m2": 2.52, "asymmetry": 0.0, "isotope": "25Mg", "quadrupole_coupling_size_MHz": 12.1, "highest_NQR_line_MHz": 3.64}, "Ag1": {"Vzz_1e21_V_per_m2": -6.13, "asymmetry": 0.0}, "Ag2": {"Vzz_1e21_V_per_m2": -5.13, "asymmetry": 0.0}, "Zn": {"Vzz_1e21_V_per_m2": -6.21, "asymmetry": 0.0, "isotope": "67Zn", "quadrupole_coupling_size_MHz": 18.3, "highest_NQR_line_MHz": 5.5}, "Ga": {"Vzz_1e21_V_per_m2": -7.35, "asymmetry": 0.0, "Vzz_axis": "along c (towards a neighbouring Ag)", "isotope": "69Ga", "quadrupole_coupling_size_MHz": 30.4, "highest_NQR_line_MHz": 15.2}}}, "ground_state": {"method": "r²SCAN", "program": "dft", "energy_above_hull_meV_per_atom": 69, "magnetic_order": "none"}, "notes_on_the_results": {"notes": ["By Löwdin's projections, Ga's p orbital along the axis of Vzz holds 1.11 electrons, and the two across it 0.97 each on average. These counts move charge from anions to cations, so they compare only between sites with like neighbours, and to about 0.03 electron. In our tests an imbalance of under 0.2 electron followed the gradient poorly.", "At Mg, Ag1, Ag2 and Zn, a coarser mesh of k-points may change the gradient by up to a quarter, or by 0.04 × 10²¹ V/m² where it is small."]}, "run_times": {"this_property": ["r²SCAN single point with electric field gradients (5 atoms, 5,184 k-points): 23 s on 16 vCPUs (AMD EPYC).", "r²SCAN single point with electric field gradients (5 atoms, 2,304 k-points): 27 s on 4 vCPUs (AMD EPYC).", "r²SCAN single point (5 atoms, 1,152 k-points): 23 s on 4 vCPUs (AMD EPYC).", "Together these used 9.5 vCPU-minutes."]}}